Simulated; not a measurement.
{"formula": "SrYAl", "space_group": "Cmcm", "property": "a calculation that gave no result", "of": {"calculation": "the spins' linear response", "settings": {"transition": "Curie", "functional": "r2SCAN"}}, "method": {"name": "the spins' linear response, for the crystal as relaxed in r²SCAN", "program": "dft"}, "notes": ["The remaining notes are on the crystal's structure and ground state.", "r²SCAN can give a metal moments that are too large, or that the real one lacks, and can choose the wrong order."], "caution": "The crystal's structure or ground state is in some doubt; see the notes after the results.", "structure": {"cell": {"a": 4.415, "b": 23.007, "c": 4.21}, "sites": [["Sr", "4c", 0, 0.1823, 0.25], ["Y", "4c", 0, 0.4364, 0.25], ["Al", "4c", 0, 0.0354, 0.25]], "relaxed_in": "r²SCAN", "starting_structure": "a calculated one from the Alexandria database"}, "ground_state": {"method": "r²SCAN", "program": "dft", "energy_above_hull_meV_per_atom": 74, "magnetic_order": "ferromagnetic", "kind_of_order_is_decided_in_this_method": false}, "notes_on_the_results": {"notes": ["The calculation in r²SCAN gave no ordering temperature. In this calculation the moments die, so there is nothing to couple.", "The remaining notes are on the crystal's structure and ground state.", "The magnetic order is undecided, since the lowest states are too close to rank with confidence."]}, "run_times": {"this_calculation": ["r²SCAN single point (6 atoms, 80 k-points, spin-polarised, light settings): 15 s on 4 vCPUs (Intel Xeon)."]}}